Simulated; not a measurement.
{"formula": "Ti2Ni9Zn", "space_group": "P4/mmm", "property": "orbital make-up of the electronic states", "method": {"name": "r²SCAN, with Löwdin's projections of the states", "program": "our DFT code", "known_error": "In our tests on 61 crystals, our DFT code and VASP agreed within 0.05 eV on a centre and 1 point on a share nine times in ten, but another choice of orbitals often changes a share by 10 to 60% of itself, and typically moves a centre by 0.1 eV, or by 0.3 for an early metal's d and 0.7 for a metal's p."}, "notes": ["Our DFT code projects the states on free atoms' orbitals, made orthogonal by Löwdin's method, and our own script averages over energy, so counts and shares are approximate.", "A shell's centre is the mean energy of the middle 80% of its filled states, over all its element's atoms, and its marks are the means around their 10% and 90% points. Its count includes its share of the bonds, so a formally empty shell has one too.", "In our tests against measurement (in arXiv:1505.05245 and arXiv:2007.11150), r²SCAN put the d states of Zn and Cd 1.6 to 3.2 eV too high.", "Energies are from the Fermi level, and states are counted down to −12 eV, or −17 for Ti 3d and Zn 3d. A shell may have gaps between its marks, so its centre is a mean and needn't be a level. Weight in a distant band can pull a mark far out, and the centre too.", "Densities of states are of both spins, and are converged to about 5%, except beside narrow peaks and in dips. Those at the Fermi level are averaged over about 0.1 eV, so beside a steep edge they take in its tail.", "The rest of the states lies in shells that aren't named, such as most elements' outer s, or in no orbital, as between the atoms. Most metals' empty p shells aren't projected on, so their neighbours' counts and shares take in part of that weight.", "The remaining notes are on the crystal's structure and ground state.", "r²SCAN can give a metal moments that are too large, or that the real one lacks, and can choose the wrong order."], "caution": "The crystal's structure or ground state is in some doubt; see the notes after the results.", "structure": {"cell": {"a": 3.564, "c": 10.631}, "sites": [["Ti", "2g", 0, 0, 0.329], ["Ni", "1c", 0.5, 0.5, 0], ["Ni", "2e", 0, 0.5, 0.5], ["Ni", "2h", 0.5, 0.5, 0.3326], ["Ni", "4i", 0, 0.5, 0.1644], ["Zn", "1a", 0, 0, 0]], "relaxed_in": "r²SCAN", "starting_structure": "a calculated one from the Alexandria database"}, "values": {"filled_shells": {"Ti 3d": {"electrons_per_atom": 3.0, "centre_eV": -2.73, "lower_mark_eV": -4.6, "upper_mark_eV": -0.8}, "Ni 3d": {"electrons_per_atom": 8.9, "centre_eV": -2.05, "lower_mark_eV": -3.7, "upper_mark_eV": -0.7}, "Zn 3d": {"electrons_per_atom": 10.0, "centre_eV": -7.2, "lower_mark_eV": -7.4, "upper_mark_eV": -6.4}}, "states_at_the_fermi_level_per_eV_per_atom": 0.5, "mean_states_per_eV_per_atom_in_ranges_from_the_fermi_level": {"−1.5 to 0 eV": 1.75, "−0.3 to 0 eV": 0.72, "0 to 0.3 eV": 0.41, "0 to 1.5 eV": 0.75}, "shares_at_the_fermi_level_percent": {"Ni 3d": 81, "Ti 3d": 8, "the rest": 11}, "states_at_the_fermi_level_per_eV_per_atom_of_its_element": {"Ti 3d": 0.24, "Ni 3d": 0.53, "Zn 3d": 0.013}}, "ground_state": {"method": "r²SCAN", "program": "our DFT code", "energy_above_hull_meV_per_atom": 0, "magnetic_order": "ferromagnetic", "kind_of_order_is_decided_in_this_method": false}, "notes_on_the_results": {"notes": ["Within 1.5 eV of the Fermi level the density of states, per eV and atom and averaged over about 0.1 eV, is highest (2.71) at −1.45 eV. Within 1.5 eV of the Fermi level it is lowest (0.11) at +0.50 eV.", "The remaining notes are on the crystal's structure and ground state.", "The magnetic order is undecided, since the lowest states are too close to rank with confidence."]}, "run_times": {"this_property": ["Our DFT code, r²SCAN single point with density of states (12 atoms, 400 k-points, 2,268-point k-mesh for the density of states, spin-polarised): 61 s on 16 vCPUs (AMD EPYC)."]}}